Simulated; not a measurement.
{"formula": "Li2PbGeS4", "space_group": "I-42m", "property": "relaxed structure and ground state", "method": {"name": "PBEsol", "program": "dft", "in_general": "The crystal is relaxed with density functional theory in a plane-wave PAW code, using PBEsol, a GGA functional, with spin. DFT starts from a learned potential's guess (PET-MAD or PET-OMat) where that lies near the starting structure, and from the starting structure too where the guess goes far. A few collinear magnetic orders are tried wherever a moment survives, and the relaxation keeps the starting symmetry unless such an order lowers it. All this is at 0 K, for perfectly ordered crystals, without zero-point energy, spin–orbit coupling, a Hubbard U or long-range dispersion forces.", "caveats": ["Spin–orbit coupling, which is left out, may narrow this gap. In our tests on 186 insulators with lead, pooled over methods from PBE and r²SCAN to hybrids and G₀W₀, it took 0.3 eV off the gap in the median, and up to 1.4."]}, "structure": {"cell": {"a": 6.497, "c": 7.678}, "sites": [["Li", "4d", 0, 0.5, 0.25], ["Pb", "2a", 0, 0, 0], ["Ge", "2b", 0, 0, 0.5], ["S", "8i", 0.1984, 0.1984, 0.3347]], "relaxed_in": "PBEsol", "starting_structure": "a measured one from the Crystallography Open Database", "before_relaxation": {"space_group": "I-42m", "cell": {"a": 6.522, "c": 7.76}, "sites": [["Li", "4d", 0, 0.5, 0.25], ["Pb", "2a", 0, 0, 0], ["Ge", "2b", 0, 0, 0.5], ["S", "8i", 0.197, 0.197, 0.3376]]}}, "values": {"volume_Å3_per_atom": 20.26, "density_g_per_cm3": 4.32, "formation_energy_eV_per_atom": -0.836, "band_gap_eV": 2.15, "least_direct_gap_eV": 2.24, "magnetic_order": "none"}, "measured": ["Measured at an unlisted temperature: a = 6.522 Å and c = 7.760 Å (Aitken et al., Chemistry of Materials, 2001; COD 4002652). The relaxed volume is 1.8% smaller. In the measured cell, the relaxed fractional coordinates put every atom within 0.03 Å of its measured place."], "notes_on_the_results": {"notes": ["Relaxed Li₂PbGeS₄: space group I-42m, 8 atoms in the primitive cell, 20.26 Å³ per atom, 4.32 g/cm³", "Neighbours: Li has 4 S at 2.43 Å [LiS₄, with angles of 94 and 149°]. Pb has 8 S (4 at 3.05 and 4 at 3.15 Å) [PbS₈ triangular dodecahedron]. Ge has 4 S at 2.22 Å [GeS₄ tetrahedron]. S has 1 Ge at 2.22 Å, 2 Li at 2.43 Å and 2 Pb at 3.05 and 3.15 Å. The shortest Li–Pb distance is 3.77 Å, Li–Ge 3.77 Å, Li–Li 3.84 Å and Pb–Ge 3.84 Å.", "Formation energy: −0.836 eV per atom, from bcc Li (space group Im-3m), fcc Pb (space group Fm-3m), Ge (space group Fd-3m) and orthorhombic S₈ (space group Fddd).", "Magnetism: no moments survive from a start with parallel spins.", "Band gap (PBEsol): 2.15 eV, indirect, from the zone-boundary point k = (0, 0, 1) to a point near k = (0.29, 0.29, 0.57). The least direct gap is 2.24 eV, at a point near k = (0.7, 0, 0.17). Spin–orbit coupling, which is left out, may narrow this gap. In our tests on 186 insulators with lead, pooled over methods from PBE and r²SCAN to hybrids and G₀W₀, it took 0.3 eV off the gap in the median, and up to 1.4. Here k is in the reciprocal axes of the conventional cell."]}, "run_times": {"this_calculation": ["The learned potential PET-MAD, first guess at the structure, which DFT may not use (8 atoms): 10 s on 4 vCPUs (Intel Xeon).", "PBEsol single point (8 atoms, 75 k-points, spin-polarised): 12 s on 4 vCPUs (Intel Xeon).", "PBEsol relaxation, 2 runs (8 atoms): 11 s (75 k-points, 6 steps) and 17 s (256 k-points, 5 steps) on 4 vCPUs (AMD EPYC).", "PBEsol single point with band energies, 4 runs (8 atoms, 75 k-points): from 2 s (bands at 11 k-points) to 6 s (bands at 15 k-points) on 4 vCPUs, summing to 17 s.", "Together these used 4.5 vCPU-minutes."]}}